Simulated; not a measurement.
{"formula": "Mg2HgCdSe4", "space_group": "I-42m", "property": "Pockels effect", "method": {"name": "r²SCAN perturbation theory for χ⁽²⁾, the Raman tensors and the Born charges, and r²SCAN+rVV10 finite displacements for the vibrations at Γ, in a clamped cell at 0 K and at low optical frequency", "program": "Our DFT code, with our own scripts for combining those by Veithen, Gonze and Ghosez's formula", "known_error": "In our tests on ten bulk crystals with gaps over 1.5 eV in r²SCAN, a main entry was typically 16% from the measured one and 0.6 to 1.3 times it, but three or four times off against films of AlN and GaN, and other entries were rougher."}, "notes": ["r is in Voigt's notation, with x, y and z along a, b and c. Symmetry gives the entries that aren't listed, and all change sign in the inverted crystal.", "Each largest value is over all polarisations of the light and directions of the field. The field's sense, which isn't given, is the one that makes r positive, and its parts' signs follow that.", "A field E changes the refractive index n by −n³rE/2.", "The tests that give the known error had no compound of Hg.", "The values leave out spin–orbit coupling.", "The remaining notes are on the crystal's structure and ground state.", "The gap in r²SCAN+rVV10 is typically 20 to 30% too narrow, by our tests.", "With spin–orbit coupling a gap in r²SCAN+rVV10 is usually too narrow, so it needn't be nearer the real one than the gap without."], "structure": {"cell": {"a": 6.047, "c": 11.946}, "sites": [["Mg", "4d", 0, 0.5, 0.25], ["Hg", "2a", 0, 0, 0], ["Cd", "2b", 0, 0, 0.5], ["Se", "8i", 0.2481, 0.2481, 0.3686]], "relaxed_in": "r²SCAN+rVV10", "starting_structure": "a calculated one from the Alexandria database"}, "values": {"largest_r_pm_per_V": 6.02, "largest_n3r_pm_per_V": 84.8, "largest_n3r_over_the_permittivity_along_the_field_pm_per_V": 8.34, "of_the_largest_r": {"light_polarised": "at θ = 50° from z and φ = 45° from x", "field": "at θ = 64° from z and φ = 45° from x", "electrons_part_pm_per_V": 3.03, "ions_part_pm_per_V": 2.99, "clamped_permittivity_along_the_field": 10.2, "vibrations_that_give_most": [{"frequency_cm-1": 42, "part_pm_per_V": 2.91, "kinetic_energy": "44% on Se, 42% on Hg and 14% on Mg"}]}, "r_pm_per_V": {"r41": 5.53, "r63": 4.38}, "electrons_parts_pm_per_V": {"r41": 2.67, "r63": 2.59}, "ions_parts_pm_per_V": {"r41": 2.85, "r63": 1.79}, "refractive_indices_for_light_polarised": {"across c": 2.431, "along c": 2.392}}, "ground_state": {"method": "r²SCAN+rVV10", "program": "our DFT code", "energy_above_hull_meV_per_atom": 26, "magnetic_order": "none"}, "repeats": [{"of": "the Pockels tensor", "report": ["Pockels effect: not repeated. The semilocal gap is under 1.8 eV, which is too narrow for the k-points that we allow in ABINIT."]}], "notes_on_the_results": {"notes": ["The electrons' response keeps r²SCAN's own gap, which is about 1.5 eV on its k-mesh, though a mesh can miss the band edges. The cell is clamped, as above its acoustic resonances, so the part that a piezoelectric strain adds is left out.", "The product n³r is largest for about the same light and field as r.", "The ratio of n³r to the clamped permittivity along the field is largest for about the same light and field as r."]}, "run_times": {"this_property": ["Our DFT code, r²SCAN DFPT Raman tensors and χ⁽²⁾ with their ground state (8 atoms, 4×4×4 k-mesh, 9×9×9 k-mesh for the density and further k-points of its own for the field's response): 4.5 min on 16 vCPUs (AMD EPYC).", "Our DFT code, r²SCAN+rVV10 finite-difference Γ-point phonons with their ground state (8 atoms, 75 k-points): 30 s on 16 vCPUs (AMD EPYC).", "Our DFT code, r²SCAN DFPT permittivity and Born charges with their ground state (8 atoms, 75 k-points, 7×7×7 k-mesh for the density and further k-points of its own for the field's response): 2.1 min on 4 vCPUs (Intel Xeon 6975P-C).", "Together these used 89 vCPU-minutes."]}}